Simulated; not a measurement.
{"formula": "CrMoF6", "space_group": "R-3", "property": "phonon spectrum", "method": {"name": "harmonic phonons by finite displacements in r²SCAN+U", "program": "The DFT code for the forces and phonopy 4.13 for the interpolation, with our own scripts for the force constants and sums", "known_error": "In our tests of r²SCAN on magnetic insulators, mostly with a U, the highest optical frequency at Γ, without any longitudinal shift, was typically 1% from the measured one and at worst 35% (17 crystals), and the entropy, which lacks the spins' part, up to 22% too low (4)."}, "notes": ["The force constants are from frozen waves at 4 distinct wavevectors, on a superlattice that is at least 10 Å across.", "The LO–TO splitting is from Born charges and ε∞ found by perturbation theory with PBEsol+U, on the crystal as relaxed in PBEsol+U, with a U of 2.8 eV on Cr and 4.38 eV on Mo, so the longitudinal modes and the highest frequency are less sure than the rest.", "The optical frequencies at Γ are without the shift of the longitudinal modes.", "The sums over the modes are given whether or not the crystal survives to each temperature, and leave out anharmonicity, thermal expansion and the spins' part.", "The forces are those of its calculated ferrimagnetic order at 0 K.", "An instability between the calculated wavevectors could be missed, as could a weak one to a uniform strain.", "The Debye temperature is that of a Debye spectrum with the same mean frequency, and can lie far from the usual one, which rests on the sound waves.", "The dispersion's lines are in the reciprocal axes of the conventional cell, and run from Γ up to the wave that doubles the primitive cell. A point with * is interpolated, which is least sure for the lowest branches, and can make a real mode imaginary. At ζ = 0 the longitudinal modes have their shift for that direction.", "Wavevectors q are in the reciprocal axes of the conventional cell.", "The remaining notes are on the crystal's structure and ground state.", "The gap in r²SCAN+U may be too narrow, but a U on Mo or W can also open a gap in a crystal that is really a metal.", "r²SCAN+U can choose the wrong magnetic order, or give one to a crystal that really has none."], "structure": {"cell": {"a": 5.067, "c": 13.883}, "sites": [["Cr", "3a", 0, 0, 0], ["Mo", "3b", 0, 0, 0.5], ["F", "18f", 0.0156, 0.3725, 0.7467]], "relaxed_in": "r²SCAN+U (U = 1 eV on Cr and 2.7 eV on Mo)", "starting_structure": "a calculated one from the Materials Project"}, "values": {"has_imaginary_modes": false, "highest_frequency_cm-1": 673, "optical_frequencies_at_gamma_cm-1": [140, 140, 197, 197, 216, 237, 243, 243, 263, 265, 297, 297, 397, 399, 399, 514, 514, 514, 526, 526, 629], "highest_longitudinal_frequency_at_gamma_cm-1": 673, "frequencies_at_zone_boundary_cm-1": {"q = (0, 1/2, 1)": [84, 87, 126, 130, 133, 169, 191, 193, 195, 228, 250, 252, 272, 276, 304, 406, 418, 449, 515, 516, 521, 526, 596, 617], "q = (1/2, 0, 1/2)": [101, 116, 126, 128, 155, 155, 165, 190, 219, 220, 253, 261, 310, 326, 347, 354, 370, 392, 507, 507, 544, 546, 627, 654], "q = (0, 0, 3/2)": [114, 114, 126, 126, 147, 160, 204, 204, 212, 212, 224, 242, 330, 330, 339, 368, 368, 371, 507, 507, 544, 544, 637, 669]}, "dispersion_cm-1": {"(ζ, 0, 0)": {"ζ = 0": [0, 0, 0, 140, 140, 197, 199, 216, 237, 243, 250, 263, 265, 297, 297, 397, 399, 405, 514, 514, 526, 526, 629, 658], "ζ = 3/8*": [73, 90, 111, 137, 145, 174, 177, 201, 208, 229, 252, 261, 285, 314, 331, 366, 391, 406, 505, 511, 535, 542, 629, 648], "ζ = 3/4*": [81, 102, 126, 138, 156, 167, 178, 197, 212, 227, 230, 259, 288, 319, 335, 367, 376, 422, 502, 520, 525, 546, 626, 651], "ζ = 9/8*": [83, 91, 115, 137, 146, 181, 188, 203, 217, 223, 228, 252, 305, 308, 329, 369, 393, 397, 505, 508, 539, 540, 633, 662], "ζ = 3/2": [84, 87, 126, 130, 133, 169, 191, 193, 195, 228, 250, 252, 272, 276, 304, 406, 418, 449, 515, 516, 521, 526, 596, 617]}, "(ζ, ζ, 0)": {"ζ = 0": [0, 0, 0, 140, 140, 197, 199, 216, 237, 243, 250, 263, 265, 297, 297, 397, 399, 405, 514, 514, 526, 526, 629, 658], "ζ = 1/6*": [51, 77, 87, 139, 146, 185, 188, 201, 213, 227, 255, 264, 275, 316, 329, 371, 382, 414, 505, 514, 531, 541, 630, 653], "ζ = 1/4*": [75, 107, 122, 134, 147, 164, 177, 190, 206, 236, 250, 264, 274, 323, 334, 354, 387, 423, 505, 514, 530, 543, 626, 643], "ζ = 1/3*": [95, 111, 119, 142, 146, 155, 174, 183, 205, 240, 244, 263, 274, 304, 316, 373, 407, 433, 505, 513, 525, 540, 619, 629], "ζ = 1/2": [84, 87, 126, 130, 133, 169, 191, 193, 195, 228, 250, 252, 272, 276, 304, 406, 418, 449, 515, 516, 521, 526, 596, 617]}, "(0, 0, ζ)": {"ζ = 0": [0, 0, 0, 140, 140, 197, 197, 220, 237, 243, 243, 263, 274, 297, 297, 399, 399, 400, 514, 514, 526, 526, 629, 673], "ζ = 3/8*": [36, 36, 44, 141, 141, 197, 197, 213, 236, 238, 238, 258, 285, 301, 301, 395, 395, 398, 510, 510, 532, 532, 630, 673], "ζ = 3/4*": [69, 69, 85, 141, 141, 198, 198, 199, 228, 228, 231, 251, 306, 312, 312, 386, 386, 390, 506, 506, 539, 539, 633, 671], "ζ = 9/8*": [97, 97, 122, 136, 136, 180, 200, 200, 218, 218, 226, 245, 323, 323, 327, 375, 375, 379, 506, 506, 543, 543, 636, 670], "ζ = 3/2": [114, 114, 126, 126, 147, 160, 204, 204, 212, 212, 224, 242, 330, 330, 339, 368, 368, 371, 507, 507, 544, 544, 637, 669]}}, "density_of_states": {"bin_width_cm-1": 40, "percent_of_modes": [0, 2, 8, 11, 11, 11, 9, 8, 3, 6, 6, 0, 9, 8, 0, 6, 2]}, "mean_frequency_cm-1": 313, "mean_frequency_by_element_cm-1": {"Cr": 343, "Mo": 232, "F": 322}, "debye_temperature_of_the_mean_frequency_K": 601, "widest_gap_cm-1": 53, "branch_groups": [{"branches": 18, "range_cm-1": [0, 449], "kinetic_energy_percent": {"F": 72, "Mo": 16, "Cr": 12}}, {"branches": 4, "range_cm-1": [502, 546], "kinetic_energy_percent": {"F": 81, "Cr": 15}}, {"branches": 2, "range_cm-1": [596, 673], "kinetic_energy_percent": {"F": 88}}], "zero_point_energy_meV_per_atom": 58.2, "vibrational_free_energy_meV_per_atom": {"50 K": 58, "100 K": 56, "200 K": 46, "298 K": 28, "600 K": -65, "1000 K": -246}, "vibrational_entropy_J_per_K_mol_atoms": {"50 K": 1.3, "100 K": 5.2, "200 K": 14.1, "298 K": 21.5, "600 K": 37.0, "1000 K": 49.2}, "isochoric_heat_capacity_J_per_K_mol_atoms": {"50 K": 3.1, "100 K": 9.0, "200 K": 16.6, "298 K": 20.2, "600 K": 23.5, "1000 K": 24.4}, "isochoric_specific_heat_at_298_K_J_per_g_K": 0.616, "mean_on_site_force_constant_N_per_m": {"Cr": 448, "Mo": 419, "F": 148}, "rms_displacement_along_one_axis_at_298_K_Å": {"Cr": 0.072, "Mo": 0.071, "F": 0.105}, "rms_displacement_along_one_axis_at_0_K_Å": {"Cr": 0.038, "Mo": 0.034, "F": 0.062}, "rms_displacement_by_axis_at_298_K_Å": {"Cr": {"c": 0.069, "perpendicular to c": 0.073}, "Mo": {"c": 0.068, "perpendicular to c": 0.073}, "F": {"c": 0.108, "perpendicular to c": 0.103}}}, "ground_state": {"method": "r²SCAN+U", "program": "dft", "energy_above_hull_meV_per_atom": 0, "magnetic_order": "ferrimagnetic"}, "notes_on_the_results": {"notes": ["The zone's boundary is listed only where a wave doubles the cell. The softest mode there has 44% of its kinetic energy on Mo, 36% on F and 21% on Cr.", "The remaining notes are on the crystal's structure and ground state.", "The crystal's relaxation began in space group P-1 with 8 atoms in the primitive cell, and ended within 0.03 Å of the higher symmetry of space group R-3."]}, "run_times": {"this_property": ["r²SCAN+U single point (8 atoms, 200 k-points, spin-polarised): 14 s on 4 vCPUs (AMD EPYC).", "r²SCAN+U single point, 41 runs (spin-polarised): from 9 s (8 atoms, 200 k-points) to 25 s (16 atoms, 100 k-points) on 16 vCPUs (AMD EPYC), summing to 12 min.", "PBEsol+U single point, 2 runs (8 atoms, spin-polarised): 9 s (108 k-points) and 12 s (432 k-points) on 4 vCPUs (AMD EPYC).", "PBEsol+U relaxation (8 atoms, 108 k-points, spin-polarised, 7 steps): 11 s on 16 vCPUs (AMD EPYC).", "PBEsol+U single point with band energies, 2 runs (8 atoms, 432 k-points, spin-polarised): 15 s (bands at 22 k-points) and 17 s (bands at 92 k-points) on 4 vCPUs (AMD EPYC).", "PBEsol+U DFPT permittivity and Born charges with their ground state (8 atoms, 98 k-points, spin-polarised): 23 s on 16 vCPUs (AMD EPYC).", "phonopy, phonon spectrum and thermal properties from given force constants (8 atoms): 3 s on 4 vCPUs (Intel Xeon).", "phonopy, phonon density of states from given force constants (8 atoms): 3 s on 4 vCPUs (Intel Xeon).", "phonopy, phonon dispersion from given force constants (8 atoms): 2 s on 4 vCPUs (Intel Xeon).", "Together these used 3.5 vCPU-hours."]}}